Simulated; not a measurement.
{"formula": "Na4SrCl6", "space_group": "Cmcm", "property": "relaxed structure and formation energy", "method": {"name": "r²SCAN", "program": "dft", "known_error": "On oxides and halides in our tests, it missed measured formation enthalpies by 0.07 eV per atom and volumes by 1% on average. Its competing phases and elements may have used any of our builds. Put on one zero, their energies agreed within 0.13 meV per atom in nine of ten, but about one magnetic run in fifty ended in another state."}, "notes": ["A learned potential took the relaxation's first steps, and DFT finished it. No distortion of lower symmetry was looked for, except any that an order of spins or orbitals brings, so the crystal may be unstable against one.", "The hull is built from a list of measured and predicted phases of these elements, in the same method. Most of those were relaxed by a learned potential and then loosely by DFT, which in a few left the potential's cell as it was.", "A label such as Na1 counts that element's sites, in the structure's order.", "The formation energy is relative to bcc Na, fcc Sr (ferromagnetic in r²SCAN, unlike the real metal; the moments lower that metal by about 8 meV per Sr atom) and Cl₂ molecules.", "Our list of phases has no other structure of this formula, so none was compared.", "The gap of a halide in r²SCAN is typically 25 to 35% too narrow, by our tests."], "structure": {"cell": {"a": 4.003, "b": 13.054, "c": 19.936}, "sites": [["Na", "8f", 0, 0.0935, 0.1256], ["Na", "8f", 0, 0.3605, 0.0396], ["Sr", "4c", 0, 0.841, 0.25], ["Cl", "4a", 0, 0, 0], ["Cl", "4c", 0, 0.1823, 0.25], ["Cl", "8f", 0, 0.2701, 0.5882], ["Cl", "8f", 0, 0.4488, 0.164]], "relaxed_in": "r²SCAN", "before_relaxation": {"source": "a calculated one from the Alexandria database", "space_group": "Cmcm", "cell": {"a": 4.041, "b": 13.288, "c": 20.241}, "sites": [["Na", "8f", 0, 0.0949, 0.1255], ["Na", "8f", 0, 0.3603, 0.0398], ["Sr", "4c", 0, 0.8422, 0.25], ["Cl", "4a", 0, 0, 0], ["Cl", "4c", 0, 0.1863, 0.25], ["Cl", "8f", 0, 0.2709, 0.5874], ["Cl", "8f", 0, 0.4481, 0.1649]]}}, "values": {"formation_energy_eV_per_atom": -2.289, "energy_above_hull_meV_per_atom": 15, "cohesive_energy_eV_per_atom": 3.55, "band_gap_eV": 5.9, "gap_is_direct": true, "least_direct_gap_eV": 5.9, "density_g_per_cm3": 2.5, "volume_Å3_per_atom": 23.68, "magnetic_order": "none", "dimensions_of_bonding": 3, "is_polar": false, "nearest_neighbours_Å": {"Na–Cl": 2.74, "Sr–Cl": 2.88}, "neighbours": {"Na1 and Na2": "6 Cl at 2.74 to 2.86 Å [NaCl₆ octahedron, angles 87 to 93°]", "Sr": "8 Cl (2 at 2.88, 4 at 2.99 and 2 at 3.54 Å)", "Cl1": "6 Na (2 at 2.79 and 4 at 2.82 Å)", "Cl2": "2 Na at 2.74 Å and 2 Sr at 2.88 Å", "Cl3": "5 Na (2 at 2.78, 2 at 2.80 and 1 at 2.81 Å) and 1 Sr at 3.54 Å", "Cl4": "3 Na (1 at 2.74 and 2 at 2.86 Å) and 2 Sr at 2.99 Å"}, "shortest_distances_of_other_pairs_Å": {"Na–Na": 3.85}, "lowest_mixture_of_other_formulas": [{"formula": "NaCl", "space_group": "Fm-3m", "share_of_atoms": 0.727, "formation_energy_eV_per_atom": -2.098, "structure_is_from": "the Materials Project"}, {"formula": "SrCl2", "space_group": "Fm-3m", "share_of_atoms": 0.273, "formation_energy_eV_per_atom": -2.853, "structure_is_from": "the Materials Project"}], "energy_above_that_mixture_meV_per_atom": 15}, "notes_on_the_results": {"notes": ["Through its 6 Cl, Na1 shares edges with 7 Na and 3 Sr, and corners with 4 Na (Na–Cl–Na 130 to 180°) and 2 Sr. Through its 6 Cl, Na2 shares edges with 10 Na and 2 Sr, and corners with 4 Na (Na–Cl–Na 175 to 180°) and 1 Sr. Through its 8 Cl, Sr shares faces with 2 Sr, edges with 10 Na, and corners with 6 Na.", "The relaxed crystal is itself among the listed phases, one from Alexandria.", "No moments survive from a start with parallel spins.", "The band gap is direct, at Γ."]}, "run_times": {"relaxation_and_ground_state": ["The learned potential PET-MAD, first guess at the structure, which DFT may not use (22 atoms): 13 s on 4 vCPUs (AMD EPYC).", "r²SCAN single point (22 atoms, 24 k-points, spin-polarised): 14 s on 4 vCPUs (AMD EPYC).", "r²SCAN single point (22 atoms, 80 k-points): 13 s on 16 vCPUs (Intel Xeon).", "r²SCAN relaxation (22 atoms, 24 k-points, 4 steps): 13 s on 16 vCPUs (Intel Xeon).", "r²SCAN single point with band energies (22 atoms, 24 k-points, bands at 38 k-points): 6 s on 16 vCPUs (AMD EPYC).", "r²SCAN single point with band energies (22 atoms, 24 k-points, bands at 4 k-points): 14 s on 4 vCPUs (AMD EPYC).", "Together these used 11 vCPU-minutes."]}}